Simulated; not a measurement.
{"formula": "YAuIn2", "space_group": "I4/mmm", "property": "optical response and colour of a metal", "method": {"name": "r²SCAN", "program": "dft", "known_error": "In our tests on 21 metals, its reflectance near 633 nm missed the measured one by 4 percentage points in the median, but by 19 to 28 in copper, TiN and AuAl₂, and in an earlier test by 38 in VN."}, "notes": ["The spectrum is that of independent particles, without local fields or spin–orbit coupling. The free electrons' damping isn't calculated, but taken as 0.1 eV. The transitions between bands are smeared by 0.1 eV, and their lifetimes, which would smooth peaks and dips, are left out.", "A reflectance is a flat surface's at normal incidence, and the colour is that of its mirror reflection in daylight. They and ε are means over polarisations. The film is free-standing and has that mean ε, and the sunlight is AM1.5G. The sphere is far smaller than the wavelength, and a value for a range is a mean over photon energy.", "r²SCAN puts the filled d bands of Au too high, so any transitions from them begin too low, in a true metal by some tenths of an eV.", "The lowest plasmon is taken as the first energy at which ε₁ rises through zero with an ε₂ under 2, or under 5 if that zero is sharp. The strongest peak of energy loss can lie far higher. Over 8 eV ε₁ often grazes zero, so the plasmon can be many eV wide, and another zero could have counted. Its energy hasn't been tested against measurement."], "values": {"unscreened_plasma_energy_of_free_electrons_eV": 5.0, "least_unscreened_plasma_energy_over_polarisations_eV": 4.02, "polarisation_of_plasmon_and_onset": "across c", "lowest_plasmon_eV": 11.71, "interband_onset_eV": null, "reflectance_percent": {"450 nm": 65, "550 nm": 70, "633 nm": 73, "650 nm": 74}, "permittivity_at_633_nm": {"ε1": -18, "ε2": 21}, "interband_ε2": {"0.5 eV": 66, "0.75 eV": 61, "1 eV": 58, "1.25 eV": 57, "1.5 eV": 40, "2 eV": 19, "3 eV": 9.3, "5 eV": 6.2}, "plasmonic_quality_−ε1/ε2_at_633_nm": 0.86, "colour_CIELAB": {"L*": 87, "a*": 1, "b*": 5, "C*": 5}, "sunlight_absorbed_by_an_opaque_piece_percent": 29, "daylight_through_a_10_nm_film_percent": 23, "width_of_hyperbolic_range_eV": 0.0, "absorption_of_a_small_sphere_in_water_um2_per_um3": {"400 to 700 nm": 16, "700 to 1350 nm": 2.8}, "mean_interband_ε2_from_800_to_2500_nm": 57}, "structure": {"cell": {"a": 4.711, "c": 16.577}, "sites": [["Y", "4e", 0, 0, 0.134], ["Au", "4d", 0, 0.5, 0.25], ["In", "4c", 0, 0.5, 0], ["In", "4e", 0, 0, 0.3556]], "relaxed_in": "r²SCAN", "starting_structure": "a calculated one from the Alexandria database"}, "ground_state": {"method": "r²SCAN", "program": "dft", "energy_above_hull_meV_per_atom": 34, "magnetic_order": "none"}, "notes_on_the_results": {"notes": ["The free electrons' plasma energy is 5.00 eV (5.4 across c and 4.0 along c). The plasmon is given for light polarised across c, where the crystal conducts best. That polarisation's ε₁ first rises through zero at 1.08 eV, but with an ε₂ of 50 that is too damped to count as a plasmon. The lowest zero that is sharp, or has little loss, is the plasmon at 11.71 eV.", "For light polarised across c, the ε₂ of the transitions between bands is already over 1 at 0.3 eV, the lowest energy that is looked at, so no onset is given. A clear window, in which it stays under 1 just above the plasmon, is looked for only where the plasmon lies under 5 eV.", "The absorption of a small sphere of it in water has no strong, clear peak between 0.5 and 5 eV, but rises to 89 μm² per μm³ by 5 eV. The sphere's plasmon needs ε₁ near −3.5 and a small ε₂.", "From 0.41 eV to 0.87 eV, ε₁ is negative for one polarisation and positive for another. But to count as hyperbolic it has to be larger in size than ε₂ in both, and no such range is 0.05 eV wide. Within that stretch it comes nearest at 0.50 eV, where ε is −65 + 73i across c and 11 + 110i along c."]}, "run_times": {"this_property": ["r²SCAN single point with independent-particle optics (8 atoms, 400 k-points, 200-point k-mesh for the optics, 120 bands, k·p interpolation between the k-points): 58 s on 4 vCPUs (AMD EPYC)."]}}